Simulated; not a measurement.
{"formula": "CsNaPdAs2", "space_group": "Cmcm", "property": "band gap", "method": {"name": "HSE06, without phonons or spin–orbit coupling, but for the values that name the coupling", "program": "dft", "known_error": "In our tests on nine compounds of Pd, Pt or Ir without moments, none an oxide, fluoride or chloride, HSE06 missed the measured gap by 0.3 eV on average, either way."}, "notes": ["HSE06's band edges were sought on its k-mesh, at points where the ground state's bands lie at or near their edges, and where its own levels pointed to a narrower gap. So a place that symmetry doesn't fix is usually taken from those bands, and is only rough.", "Coordinates of k are in the reciprocal axes of the conventional cell."], "values": {"band_gap_eV": 1.35, "gap_type": "indirect", "valence_top_at": "near k = (0.05, 0.9, 0.48)", "conduction_bottom_at": "zone-boundary point k = (0.5, 0.5, 0)", "least_direct_gap_eV": 1.43, "least_direct_gap_at": "near k = (0.05, 0.9, 0.48)", "band_gap_with_spin_orbit_eV": 1.35}, "structure": {"cell": {"a": 6.901, "b": 12.899, "c": 5.986}, "sites": [["Cs", "4c", 0, 0.4006, 0.25], ["Na", "4c", 0, 0.799, 0.25], ["Pd", "4a", 0, 0, 0], ["As", "8g", 0.1739, 0.125, 0.25]], "relaxed_in": "r²SCAN+rVV10", "starting_structure": "a calculated one, made by putting other elements into a structure from the Materials Project or the Crystallography Open Database and relaxing it with the learned potential PET-OMat"}, "ground_state": {"method": "r²SCAN+rVV10", "program": "dft", "energy_above_hull_meV_per_atom": 1, "band_gap_eV": 0.8, "magnetic_order": "none"}, "notes_on_the_results": {"notes": ["Spin–orbit coupling doesn't change the gap in r²SCAN on this structure, and so is taken not to change HSE06's."]}, "run_times": {"this_property": ["HSE06 single point with band energies (10 atoms, 64 k-points, bands at 4 k-points): 22 s on 16 vCPUs (AMD EPYC).", "r²SCAN single point, 2 runs (10 atoms): 10 s (36 k-points) and 22 s (160 k-points) on 4 vCPUs (Intel Xeon).", "r²SCAN single point with band energies (10 atoms, 96 k-points, bands at 95 k-points): 8 s on 16 vCPUs (AMD EPYC).", "r²SCAN single point with band energies, 3 runs (10 atoms, 96 k-points): from 19 s (bands at 15 k-points) to 28 s (bands at 52 k-points) on 4 vCPUs (Intel Xeon), summing to 66 s.", "r²SCAN+SOC single point with band energies (10 atoms, 72 k-points, with a search for the band edges over many further k-points): 13 s on 16 vCPUs (AMD EPYC).", "Together these used 18 vCPU-minutes.", "Of these, the runs added for a study of the band edges with spin–orbit coupling (methods run: r²SCAN, r²SCAN+SOC) used 12 vCPU-minutes.", "A calculation may also rest on runs that weren't added for it."]}}